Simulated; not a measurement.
{"formula": "RuIn3", "space_group": "P4_2/mnm", "property": "relaxed structure and ground state", "method": {"name": "vdW-DF-cx", "program": "VASP 6.6.1", "in_general": "The crystal is relaxed with density functional theory in VASP, a plane-wave PAW code, using vdW-DF-cx, a nonlocal van der Waals functional, with spin. DFT starts from a learned potential's guess (PET-MAD or PET-OMat) where that lies near the starting structure, and from the starting structure too where the guess goes far. A few collinear magnetic orders are tried wherever a moment survives, and the relaxation keeps the starting symmetry unless such an order lowers it. All this is at 0 K, for perfectly ordered crystals, without zero-point energy, spin–orbit coupling or a Hubbard U. VASP gives the energies, forces and stresses, and our own optimiser moves the atoms and the cell, with the stress corrected for the finite cutoff."}, "values": {"volume_Å3_per_atom": 22.16, "density_g_per_cm3": 8.35, "formation_energy_eV_per_atom": -0.12, "band_gap_eV": 0.16, "least_direct_gap_eV": 0.57, "magnetic_order": "none"}, "structure": {"cell": {"a": 6.998, "c": 7.239}, "sites": [["Ru", "4f", 0.1537, 0.1537, 0], ["In", "4c", 0, 0.5, 0], ["In", "8j", 0.344, 0.344, 0.2619]], "relaxed_in": "vdW-DF-cx", "starting_structure": "a calculated one from the Materials Project", "before_relaxation": {"space_group": "P4_2/mnm", "cell": {"a": 7.029, "c": 7.314}, "sites": [["Ru", "4f", 0.1559, 0.1559, 0], ["In", "4c", 0, 0.5, 0], ["In", "8j", 0.3447, 0.3447, 0.2635]]}}, "notes_on_the_results": {"notes": ["Relaxed RuIn₃: space group P4_2/mnm, 16 atoms in the primitive cell, 22.16 Å³ per atom, 8.35 g/cm³", "Neighbours: Ru has 8 In (2 at 2.65, 2 at 2.67 and 4 at 2.77 Å) and 1 Ru at 3.04 Å. In1 has 2 Ru at 2.65 Å (180° apart) and 8 In (4 at 3.16 and 4 at 3.25 Å). In2 has 3 Ru (1 at 2.67 and 2 at 2.77 Å) and 6 In at 3.09 to 3.45 Å.", "Formation energy: −0.120 eV per atom, from hcp Ru (space group P6_3/mmc) and tetragonal In (space group I4/mmm).", "Magnetism: no moments survive from a start with parallel spins.", "Band gap (vdW-DF-cx): 0.16 eV, indirect, from a point near k = (0.45, 0.44, 0.5) to a point near k = (0, 0, 0.4). The least direct gap is 0.57 eV, at a point near k = (0.4, 0.4, 0). Here k is in the reciprocal axes of the conventional cell."]}, "run_times": {"this_calculation": ["VASP, vdW-DF-cx single point, 3 runs (16 atoms): from 1.9 min (3×3×3 k-mesh, spin-polarised, light settings) to 2.4 min (54 k-points) on 32 vCPUs, summing to 6.2 min.", "The learned potential PET-OMat, finite-difference Hessian to precondition DFT's relaxation (16 atoms): 12 s on 4 vCPUs (Intel Xeon).", "VASP, vdW-DF-cx relaxation (16 atoms, 36 k-points, 3 steps): 4.6 min on 32 vCPUs (Intel Xeon).", "VASP, vdW-DF-cx single point with band energies (16 atoms, 54 k-points, bands at 99 k-points): 13 min on 32 vCPUs (AMD EPYC).", "Together these used 13 vCPU-hours."]}}